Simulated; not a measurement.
{"property": "formation energy and charge levels of a defect in a 2D semiconductor or insulator", "host": "monolayer PdSe₂ (pentagonal)", "formula": "PdSe2", "defect": "Ni on a site of Pd beside a vacancy on a site of Se", "symbol": "Ni_Pd–v_Se", "series": ["Atoms on a site of Pd, beside a vacancy on a site of Se, in monolayer PdSe₂, with what is put in changing", "Monolayers with Ni on the site of a cation beside a vacancy on the site of an anion, with the host changing"], "method": "Plane-wave PAW DFT in our DFT code, on a free-standing monolayer that repeats only in its plane, with no symmetry and no vibrations. r²SCAN+rVV10 made 91 rough relaxations in a cell of 48 sites at one k-point, from different sites, remade bonds, random moves and net spins, and from the lowest neutral shapes among 120 relaxations in a learned potential. The search had no starts from the learned potential PET-MAD. In 3,051 other cases its starts gave a neutral form over 0.1 eV (4% of a typical gap) below the other first starts' in 1.0%, and such a form of another defect in 2.4%. That test covered only neutral states. r²SCAN+rVV10 relaxed the lowest few at each charge in the main cell of 72 sites at Γ, and HSE06, which has no dispersion here, relaxed the lowest few of those, and each charge's shape at the next. r²SCAN+rVV10 also tried HSE06's lowest. rev-vdW-DF2 relaxed only r²SCAN+rVV10's lowest, or failing that HSE06's. Each of these three functionals has its own lattice, which is held. Forces were brought under 0.025 eV/Å. The charges from −2 to +2 were tried. The screened hybrid is a single point on HSE06's structure. It is r²SCAN with a share of exact exchange that follows the sheet's calculated screening, from 7% at short range to 100% at long range. Spin–orbit coupling is only in the values that name it, which are single points with any moment along the normal. Each listed charge's lowest state in the main cell was tested by our DFT code's search for lower electronic states. A charged cell is corrected to a lone defect by our own form of the dielectric-slab correction (after Komsa and others, Phys. Rev. X 4, 031044), with r²SCAN+rVV10's static polarisabilities and the far atoms' potentials.", "lab_check_and_known_error": "This kind missed its lab check for levels, sites and ionisation energies, and passed it for the type of doping. The levels were measured by tunnelling in Mo and W dichalcogenides on substrates, while these sheets are free, and are themselves uncertain by 0.1 to 0.35 eV. With spin–orbit shifts added, HSE06's one-electron levels missed 21 measured depths by 0.30 eV on average (14% of the gap, against a mark of 10%), mostly by being shallower, and ordered 87% of clearly different pairs rightly. Its charge transition levels missed 12 by 0.29 eV (15%), the screened hybrid's by 0.27 (14%), and both ordered only 55% rightly. HSE06 had the measured type of doping in 24 of 26 cases, and the site, shape or spin in 10 of 14, some of them measured on thicker crystals, and two hosts' ionisation energies missed by 3% on average. Before doubtful measurements were set aside those were 25 of 29, 10 of 15 and, for three hosts, 6%. No formation energy was checked against a measurement. In r²SCAN+rVV10, and mostly in Mo and W dichalcogenides, a cell about twice as large moved formation energies and levels by 0.02 eV on average (under 1% of the mean energy or gap), though a shallow carrier's can move by 0.2. In that functional VASP repeated 49 formation energies to 0.02 eV on average (0.7% of their mean size), and 99 levels to under 0.01 eV (0.3% of the gap). In 59 cases from across this kind, a search with three times the starts found an HSE06 state that was over 0.1 eV lower (4% of a typical gap) at 10 of 195 charges, by up to 0.85 eV, though at none in a Mo or W dichalcogenide.", "definitions": "A defect counts as named while its guests stay near their sites and no other atom leaves its own by most of a bond. Other defects of the same atoms, such as swaps, weren't searched in full. Charge transition levels are thermodynamic, between the lowest shapes and spins found at each charge, and include the weakly screened energy of charging a sheet in vacuum. Of the band gaps, only the screened hybrid's and G₀W₀'s have that energy too, so a level just beyond another method's edge (a negative depth) can be inside a free sheet's gap. The screened hybrid's depths can be a few tenths of an eV too large, as its gap is mostly wider than G₀W₀'s and lacks spin–orbit coupling. A substrate or a dielectric would narrow the gap, and make donors and acceptors shallower. A carrier spreads over the cell if its mean weight on the outer half of the atoms is over 60% of that on all. A charge that is only such a carrier isn't counted, and a method that doesn't hold a charge has no value for its levels. A defect that is positive at mid-gap acts as a donor, and one that is negative as an acceptor, while a neutral one may still be a deep trap. There two charges are given where a level lies within 0.1 eV, and a neutral defect's spread carrier counts as given up. The screening length is 2π times the in-plane polarisability. One-electron levels are Kohn–Sham eigenvalues above that method's valence band, aligned by the far atoms with no charge correction. They're among the ten bands on either side of the last filled one, less those that spread over the cell. Without spin or spin–orbit coupling each holds two electrons. HSE06's solid reservoirs have r²SCAN+rVV10's cells, which are scaled to its own minimum unless they hold layers, chains or molecules. In a limit that is rich in one of the host's elements, the monolayer sets the other's, and no further compound is considered. A method in which the monolayer is unstable against its elements has no such limits. Heights count from the bent sheet, and nearest atoms are in Å from the defect's middle, with z along the normal. Moments are Hirshfeld's. A small v is a vacancy.", "notes": ["HSE06 suits metals poorly, so its formation energies that rest on metallic Pd are less sure, though the levels don't rest on that. In HSE06, r²SCAN+rVV10 and rev-vdW-DF2 that metal has a cohesion of about 3.0, 4.4 and 4.0 eV an atom.", "The functionals differ over magnetic metals, and HSE06 suits them least, so formation energies from metallic Ni are less sure, though the levels don't rest on that. In HSE06, r²SCAN+rVV10 and rev-vdW-DF2 that metal has 0.9, 0.7 and 0.6 μB, and a cohesion of 3.4, 4.8 and 4.9 eV an atom.", "Ni_Pd–v_Se(+1) is counted, in r²SCAN+rVV10 and the runs that start from it, with a net spin of 1 μB.", "Ni_Pd–v_Se(+1) has another spin within 0.05 eV in HSE06, so its spin is undecided.", "Ni_Pd–v_Se(0) is counted, in r²SCAN+rVV10 and the runs that start from it, with a net spin of 0 μB and another shape. There: One Se lies 1.09 Å inwards and 0.49 Å sideways from a site of Se, with 1 Ni at 2.38 Å and 2 Pd at 2.57 and 2.78 Å. One Ni lies 0.16 Å along the normal and 0.08 Å sideways from a site of Pd, with 4 Se at 2.25, 2.29 (×2) and 2.38 Å. A site of Se is empty, and around it Pd–Pd is 3.93 Å, against 4.06 Å in the perfect sheet.", "At the charge +2, HSE06 didn't hold a further hole at the defect.", "In HSE06 the level to the charge -2 lies well inside the conduction band, and isn't listed."], "host_values": {"lattice_constants_Å": {"HSE06": [5.681, 5.846], "r²SCAN+rVV10": [5.642, 5.846], "rev-vdW-DF2": [5.678, 5.882]}, "bonds_in_HSE06_Å": {"Se–Se": [2.37], "Pd–Se": [2.43, 2.44]}, "band_gap_eV": {"HSE06": 2.21, "screened hybrid": 2.8, "r²SCAN+rVV10": 1.61, "rev-vdW-DF2": 1.39, "r²SCAN+rVV10 with spin–orbit coupling": 1.6, "G₀W₀ from r²SCAN, on HSE06's structure": 2.54}, "valence_band_from_the_vacuum_eV": {"HSE06": -5.97, "screened hybrid": -6.3, "r²SCAN+rVV10": -5.61, "rev-vdW-DF2": -5.6, "r²SCAN+rVV10 with spin–orbit coupling": -5.61}, "static_screening_length_in_r²SCAN+rVV10_Å": 28.5, "formation_energy_eV_per_formula_unit": {"HSE06": -1.3, "r²SCAN+rVV10": -0.51, "rev-vdW-DF2": -0.38}}, "formation_energy_when_neutral_eV": {"caution": "Some of these results are doubtful; see the notes after them.", "from fcc Ni, fcc Pd and solid Se (P3_121)": {"HSE06": 2.62, "r²SCAN+rVV10": 2.41, "rev-vdW-DF2": 2.21}, "on the two limits": "They are lower bounds, since a guest's own compounds with the host's elements may form first, which can raise them by several eV.", "Se-rich, with Ni from fcc Ni": {"HSE06": 1.32, "r²SCAN+rVV10": 1.91, "rev-vdW-DF2": 1.83}, "Pd-rich, with Ni from fcc Ni": {"HSE06": 1.97, "r²SCAN+rVV10": 2.16, "rev-vdW-DF2": 2.02}, "notes_on_the_results": {"caution": ["At the charge 0, r²SCAN+rVV10 has another shape or spin than HSE06, and rev-vdW-DF2 starts from that."]}}, "energy_to_part_it_into_its_two_neutral_defects_eV": {"HSE06": 0.07, "r²SCAN+rVV10": -0.01, "rev-vdW-DF2": 0.0}, "charge_with_the_Fermi_level_at_mid_gap": {"HSE06": "0", "screened hybrid": "0", "r²SCAN+rVV10": "0", "rev-vdW-DF2": "0"}, "charges_stable_within_the_gap": {"HSE06": [0, -1], "screened hybrid": [1, 0, -1]}, "charge_transition_levels": [{"transition": "(+1/0)", "caution": "Some of these results are doubtful; see the notes after them.", "from_the_vacuum_eV": {"HSE06": -6.0, "screened hybrid": -5.99, "r²SCAN+rVV10": -6.02, "rev-vdW-DF2": -6.0, "r²SCAN+rVV10 with spin–orbit coupling": -6.01}, "above_the_valence_band_eV": {"HSE06": -0.02, "screened hybrid": 0.31, "r²SCAN+rVV10": -0.41, "rev-vdW-DF2": -0.41, "r²SCAN+rVV10 with spin–orbit coupling": -0.4}, "below_the_conduction_band_eV": {"HSE06": 2.23, "screened hybrid": 2.49, "r²SCAN+rVV10": 2.02, "rev-vdW-DF2": 1.8, "r²SCAN+rVV10 with spin–orbit coupling": 2.01}, "notes_on_the_results": {"caution": ["At the charge +1, r²SCAN+rVV10 has another shape or spin than HSE06, and rev-vdW-DF2 starts from that. At the charge 0, r²SCAN+rVV10 has another shape or spin than HSE06, and rev-vdW-DF2 starts from that. At the charge +1 the same atoms were 0.3 eV lower as another defect, in r²SCAN+rVV10's rough search, which isn't counted."]}}, {"transition": "(0/-1)", "caution": "Some of these results are doubtful; see the notes after them.", "from_the_vacuum_eV": {"HSE06": -4.58, "screened hybrid": -4.66, "r²SCAN+rVV10": -4.35, "rev-vdW-DF2": -4.38, "r²SCAN+rVV10 with spin–orbit coupling": -4.35}, "above_the_valence_band_eV": {"HSE06": 1.39, "screened hybrid": 1.64, "r²SCAN+rVV10": 1.26, "rev-vdW-DF2": 1.21, "r²SCAN+rVV10 with spin–orbit coupling": 1.25}, "below_the_conduction_band_eV": {"HSE06": 0.82, "screened hybrid": 1.17, "r²SCAN+rVV10": 0.35, "rev-vdW-DF2": 0.18, "r²SCAN+rVV10 with spin–orbit coupling": 0.35}, "notes_on_the_results": {"caution": ["At the charge 0, r²SCAN+rVV10 has another shape or spin than HSE06, and rev-vdW-DF2 starts from that."]}}], "agreement_of_the_methods": "HSE06, r²SCAN+rVV10 and rev-vdW-DF2 agree on the sign of the formation energy from the elements, and span 0.41 eV, or 16% of the largest. HSE06, screened hybrid, r²SCAN+rVV10 and rev-vdW-DF2 agree on its charge at mid-gap. From the vacuum, the 4 functionals' (+1/0) levels span 0.03 eV, or 1% of HSE06's gap. From the vacuum, the 4 functionals' (0/-1) levels span 0.31 eV, or 14% of HSE06's gap.", "states": [{"charge": 1, "method": "HSE06", "net_spin_μB": 3, "structure": "One Ni lies 0.13 Å along the normal and 0.24 Å sideways from a site of Pd, with 3 Se at 2.38 (×2) and 2.40 Å. A site of Se is empty, and around it Pd–Se is 2.87 Å, against 3.60 Å in the perfect sheet. The two sites are 2.43 Å apart. Of the host's atoms, these have drawn together: Pd–Se from 3.60 to 2.87 Å. The sheet bends by 0.3 Å across the cell.", "largest_moments_μB": ["Ni 1.61", "Se 0.70", "Se 0.16", "Pd 0.12", "Pd 0.10", "Se 0.05"], "Bader_charges_e": ["Ni +0.73"], "one_electron_levels_in_the_gap_eV": {"HSE06": ["1.51: up, empty, 54% on Se, 45% on Pd", "0.58: down, empty, 72% on Se, 28% on Pd", "1.35: down, empty, 41% on Se, 38% on Ni, 21% on Pd", "1.57: down, empty, 37% on Ni, 35% on Se, 27% on Pd", "1.72: down, empty, 63% on Ni, 24% on Se, 13% on Pd"], "r²SCAN+rVV10 with spin–orbit coupling": ["0.12: empty", "0.73: empty", "0.79: empty", "1.12 (×2): empty"]}, "charge_correction_eV": 0.66, "nearest_atoms": ["Ni 0.33 -1.23 -0.14", "Se 0.49 2.48 0.06", "Pd -2.34 2.06 0.08", "Se -1.81 -1.66 0.81", "Se 2.39 -0.29 -0.88", "Se 0.88 -3.40 -1.00", "Se -3.00 -0.23 -0.67", "Pd 2.92 1.88 0.08", "Se 3.67 -1.74 0.50", "Se -2.03 4.27 0.99", "Se -0.26 -4.64 0.65", "Pd 0.19 4.87 0.27"], "next_states_found": [{"higher_by_eV": {"HSE06": 0.0}, "net_spin_μB": 1, "structure": "One Ni lies 0.13 Å along the normal and 0.24 Å sideways from a site of Pd, with 3 Se at 2.38 (×2) and 2.40 Å. A site of Se is empty, and around it Pd–Se is 2.86 Å, against 3.60 Å in the perfect sheet. The two sites are 2.43 Å apart. Of the host's atoms, these have drawn together: Pd–Se from 3.60 to 2.86 Å. The sheet bends by 0.3 Å across the cell. Its moments are opposed (a broken-symmetry state), so this isn't a true gap between multiplets."}, {"higher_by_eV": {"HSE06": 0.09}, "net_spin_μB": 3, "structure": "One Ni lies 0.51 Å along the normal and 0.29 Å sideways from a site of Pd, with 3 Se at 2.37 (×2) and 2.38 Å. A site of Se is empty, and around it Pd–Se is 2.84 Å, against 3.60 Å in the perfect sheet. The two sites are 2.43 Å apart. Of the host's atoms, these have drawn together: Pd–Se from 3.60 to 2.84 Å. The sheet bends by 0.4 Å across the cell."}]}, {"charge": 0, "method": "HSE06", "net_spin_μB": 2, "structure": "One Ni lies 0.06 Å along the normal and 0.16 Å sideways from a site of Pd, with 3 Se at 2.36, 2.38 and 2.42 Å. A site of Se is empty, and around it Pd–Se is 2.76 Å, against 3.60 Å in the perfect sheet. The two sites are 2.43 Å apart. Of the host's atoms, these have drawn together: Pd–Se from 3.60 to 2.76 Å. The sheet bends by 0.2 Å across the cell.", "largest_moments_μB": ["Ni 1.60", "Se 0.16"], "Bader_charges_e": ["Ni +0.74"], "one_electron_levels_in_the_gap_eV": {"HSE06": ["0.16: up, filled, 72% on Se, 27% on Pd", "1.88: up, empty, 54% on Se, 45% on Pd", "0.18: down, filled, 72% on Se, 27% on Pd", "1.54: down, empty, 55% on Ni, 33% on Se, 12% on Pd", "1.81: down, empty, 61% on Ni, 23% on Se, 16% on Pd", "1.94: down, empty, 46% on Se, 34% on Pd, 20% on Ni"], "r²SCAN+rVV10 with spin–orbit coupling": ["0.04 (×2): filled", "0.11 (×2): filled", "0.28 (×2): filled", "1.02 (×2): empty", "1.32 (×2): empty"]}, "nearest_atoms": ["Ni 0.32 -1.20 -0.07", "Se 0.44 2.43 -0.38", "Pd -2.26 2.01 -0.02", "Se 2.37 -0.29 -0.81", "Se -1.83 -1.70 0.85", "Se 0.89 -3.39 -0.92", "Pd 2.89 1.86 0.12", "Se -2.97 -0.30 -0.68", "Se -1.89 4.17 0.91", "Se 3.66 -1.75 0.56", "Se -0.25 -4.67 0.70", "Pd 0.24 4.85 0.10"], "next_states_found": [{"higher_by_eV": {"HSE06": 0.09}, "net_spin_μB": 0, "structure": "One Se lies 1.03 Å inwards and 0.50 Å sideways from a site of Se, with 1 Ni at 2.38 Å and 2 Pd at 2.58 and 2.77 Å. One Ni lies 0.15 Å along the normal and 0.09 Å sideways from a site of Pd, with 4 Se at 2.26, 2.32 (×2) and 2.38 Å. A site of Se is empty, and around it Pd–Pd is 3.97 Å, against 4.08 Å in the perfect sheet."}, {"higher_by_eV": {"HSE06": 0.13}, "net_spin_μB": 2, "structure": "One Ni lies 0.37 Å along the normal and 0.24 Å sideways from a site of Pd, with 4 Se at 2.38, 2.41, 2.54 and 2.89 Å. A site of Se is empty, and around it Pd–Se is 3.07 Å, against 3.74 Å in the perfect sheet. The two sites are 2.44 Å apart. The sheet bends by 0.3 Å across the cell."}]}, {"charge": -1, "method": "HSE06", "net_spin_μB": 1, "structure": "One Ni lies 0.11 Å along the normal and 0.23 Å sideways from a site of Pd, with 3 Se at 2.31, 2.33 and 2.36 Å. A site of Se is empty, and around it Pd–Se is 2.75 Å, against 3.60 Å in the perfect sheet. The two sites are 2.43 Å apart. Of the host's atoms, these have drawn together: Pd–Se from 3.60 to 2.75 Å. The sheet bends by 0.2 Å across the cell.", "largest_moments_μB": ["Ni 0.89"], "Bader_charges_e": ["Ni +0.41"], "one_electron_levels_in_the_gap_eV": {"HSE06": ["0.06: up, filled, 69% on Se, 26% on Pd, 5% on Ni", "0.13: up, filled, 71% on Se, 25% on Pd", "0.29: up, filled, 72% on Se, 28% on Pd", "0.60: up, filled, 63% on Se, 23% on Ni, 14% on Pd", "1.99: up, empty, 54% on Se, 46% on Pd", "0.09: down, filled, 51% on Se, 32% on Ni, 18% on Pd", "0.16: down, filled, 54% on Se, 28% on Ni, 18% on Pd", "0.29: down, filled, 68% on Se, 26% on Pd, 6% on Ni", "0.35: down, filled, 52% on Ni, 36% on Se, 12% on Pd", "1.98: down, empty, 53% on Se, 46% on Pd"], "r²SCAN+rVV10 with spin–orbit coupling": ["0.09 (×2): filled", "0.13: filled", "0.26 (×3): filled", "0.41: filled", "0.65 (×2): filled", "1.39 (×2): empty"]}, "charge_correction_eV": 0.68, "nearest_atoms": ["Ni 0.32 -1.23 -0.16", "Se 0.42 2.49 -0.38", "Pd -2.27 2.03 -0.05", "Se 2.31 -0.25 -0.82", "Se -1.79 -1.67 0.73", "Se 0.93 -3.37 -0.97", "Pd 2.87 1.89 0.09", "Se -1.87 4.17 0.91", "Se -3.01 -0.26 -0.74", "Se 3.65 -1.71 0.53", "Se -0.25 -4.63 0.64", "Pd 0.24 4.89 0.10"], "next_states_found": [{"higher_by_eV": {"HSE06": 0.09}, "net_spin_μB": 1, "structure": "One Ni lies 0.30 Å along the normal and 0.21 Å sideways from a site of Pd, with 3 Se at 2.33 (×2) and 2.38 Å. A site of Se is empty, and around it Pd–Se is 2.93 Å, against 3.74 Å in the perfect sheet. The two sites are 2.44 Å apart. Of the host's atoms, these have drawn together: Pd–Se from 3.74 to 2.93 Å. The sheet bends by 0.2 Å across the cell."}, {"higher_by_eV": {"HSE06": 0.56}, "net_spin_μB": 3, "structure": "One Ni lies 0.12 Å along the normal and 0.36 Å sideways from a site of Pd, with 4 Se at 2.41, 2.48, 2.61 and 2.68 Å. A site of Se is empty, and around it Pd–Se is 3.53 Å, against 3.74 Å in the perfect sheet. The two sites are 2.44 Å apart. The sheet bends by 0.3 Å across the cell."}]}], "lowest_neutral_shapes_of_the_search": [{"method": "r²SCAN+rVV10, roughly, in the small cell", "above_the_lowest_eV": 0.0, "net_spin_μB": 0, "structure": "One Se lies 1.04 Å inwards and 0.48 Å sideways from a site of Se, with 1 Ni at 2.37 Å and 2 Pd at 2.56 and 2.77 Å. One Ni lies 0.16 Å along the normal and 0.08 Å sideways from a site of Pd, with 4 Se at 2.25, 2.29 (×2) and 2.37 Å. A site of Se is empty, and around it Pd–Pd is 3.95 Å, against 4.06 Å in the perfect sheet. The sheet bends by 0.1 Å across the cell."}, {"method": "r²SCAN+rVV10, roughly, in the small cell", "above_the_lowest_eV": 0.15, "net_spin_μB": 0, "structure": "One Ni lies 0.09 Å along the normal and 0.12 Å sideways from a site of Pd, with 3 Se at 2.24 and 2.27 (×2) Å. A site of Se is empty, and around it Pd–Se is 2.71 Å, against 3.58 Å in the perfect sheet. The two sites are 2.43 Å apart. Of the host's atoms, these have drawn together: Pd–Se from 3.58 to 2.71 Å. The sheet bends by 0.2 Å across the cell."}, {"method": "r²SCAN+rVV10, roughly, in the small cell", "above_the_lowest_eV": 0.47, "net_spin_μB": 2, "structure": "One Ni lies 0.45 Å along the normal and 0.15 Å sideways from a site of Pd, with 3 Se at 2.31, 2.33 and 2.42 Å. A site of Se is empty, and around it Pd–Se is 2.96 Å, against 3.75 Å in the perfect sheet. The two sites are 2.44 Å apart. Of the host's atoms, these have drawn together: Pd–Se from 3.75 to 2.96 Å. The sheet bends by 0.3 Å across the cell."}], "run_times": ["r²SCAN+rVV10 single point in our DFT code (48 atoms): 26 s on 4 vCPUs (AMD EPYC).", "r²SCAN+rVV10 rough relaxations of the search, up to eight in turn, in our DFT code, 20 runs (47 atoms): 212 to 4,075 s each on 4 vCPUs (AMD EPYC 9755).", "relaxations with a learned potential, and not DFT (47 atoms): 5 s on one shared H100.", "r²SCAN+rVV10 single point in our DFT code, 6 runs (71 to 72 atoms): 30 to 260 s each on 16 vCPUs (AMD EPYC, AMD EPYC 9755).", "r²SCAN+rVV10 relaxation in our DFT code, 21 runs (71 atoms): 126 to 538 s each on 16 vCPUs (AMD EPYC 9755, Intel Xeon 6975P-C).", "HSE06 single point in our DFT code (72 atoms): 16 s on one H200.", "HSE06 relaxation in our DFT code, 16 runs (71 atoms): 13 to 36 s each on one H100.", "HSE06 search for a lower electronic state in our DFT code, 5 runs (71 atoms): 47 to 86 s each on one H100.", "r²SCAN+rVV10 search for a lower electronic state in our DFT code, 5 runs (71 atoms): 360 to 875 s each on 16 vCPUs (AMD EPYC 9755, Intel Xeon Platinum 8488C).", "screened hybrid single point in our DFT code (72 atoms): 26 s on one H200.", "screened hybrid single point with a search for a lower electronic state in our DFT code, 4 runs (71 atoms): 82 to 108 s each on one H100.", "rev-vdW-DF2 single point in our DFT code (72 atoms): 23 s on 16 vCPUs (AMD EPYC).", "rev-vdW-DF2 relaxation with a search for a lower electronic state in our DFT code, 4 runs (71 atoms): 121 to 625 s each on 16 vCPUs (AMD EPYC 9755).", "r²SCAN+rVV10 spin–orbit single point in our DFT code (72 atoms): 11 s on one H200.", "r²SCAN+rVV10 spin–orbit single point with a search for a lower electronic state in our DFT code, 4 runs (71 atoms): 19 to 53 s each on one H100."]}